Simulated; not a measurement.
{"material": "amorphous SiO₂/largely crystalline HfO₂ with an oxide layer of 50% P and 50% U", "family": "dipole layers between amorphous silica and largely crystalline hafnia", "design": {"dopant": "U", "codopant": "P", "share": 50}, "added_cations_1e14_per_cm2": {"P": 3.63, "U": 3.63}, "method": "Learned potentials made this structure. NEP89 quenched the two films, and PET-MAD relaxed them, and then, with every mass set to 25 u, melted the middle of the stack at 5000 K, held it at 3200 K for 4.5 ps, cooled it to 1400 K in 9 ps and then to 100 K, and relaxed it. r²SCAN at 500 eV (PAW, Γ point, dipole correction) then relaxed it for up to 12 steps, towards 0.12 eV/Å. Atoms tagged 0 stayed where the potentials put them, and those tagged 2 moved as one body. The undoped stacks' and crystalline oxides' values were calculated beforehand in the DFT code, with the same PAW files. A threshold shift is the vacuum step of a blank, which is the same stack with a layer of HfO₂, less this stack's. In trials with P alone, no chain of bonds joined the silica to the hafnia in 3 of 16 cells. The shift of such a cell is that of two separate faces with the oxide between them, and not of a bonded gate stack.", "check_against_measurements": "This method missed its check: for six elements, differences between mean shifts were 0.32 V off, where 0.25 was allowed and predicting no change gives 0.44. That supports a large change's direction, and not its size. The other quantities are unchecked. No measured shift was compared for P. No measured shift was compared for U.", "limits": "There is no silicon channel, gate metal or fixed charge, and the layer was put at the interface by hand. The potentials have no explicit long-range electrostatics. PET-MAD's energies favour large dipoles more than r²SCAN's do, so it probably exaggerates differences between layers. The slab's free faces can set its gap. The melt's height is fixed by an assumed volume for each oxide, which the added thickness mostly repeats.", "note": "This is one small glass. Its step scatters from glass to glass by 0.6 to 1.2 V, depending on the layer, so only the mean of many is a prediction. A state's shares are as the DFT code divides it among the atoms, and another division would give other shares.", "zero_of_the_shifts": "The blank only adds HfO₂ to HfO₂, which should shift nothing, yet its vacuum step lies 0.26 ± 0.05 V from that of the stack with no layer, for an unknown cause. So the zero of these shifts is unsure by about that much, and those from the blank were mostly more negative than the measured ones.", "threshold_shift_of_all_cells_V": {"mean": -0.467, "standard_error": 0.073, "cells": 119, "mean_from_the_stack_with_no_layer": -0.19}, "r2SCAN": {"vacuum_step_hafnia_less_silica_eV": -1.982, "slab_gap_eV": 1.093, "highest_filled_state_shares": {"O": 0.61, "Si": 0.01, "Hf": 0.0, "P": 0.0, "U": 0.38}, "lowest_empty_state_shares": {"O": 0.12, "Si": 0.0, "Hf": 0.01, "P": 0.0, "U": 0.87}, "threshold_shift_V": 0.192, "largest_force_left_eV_per_angstrom": 1.321, "dopants": {"P": {"effective_coordination_number": 3.85, "oxygen_bond_angstrom": 1.535, "share_of_its_oxygens_on_Si": 0.0, "share_of_its_oxygens_on_Hf": 0.6}, "U": {"effective_coordination_number": 3.62, "oxygen_bond_angstrom": 1.941, "share_of_its_oxygens_on_Si": 0.06, "share_of_its_oxygens_on_Hf": 0.56}}, "Si_O_Si_bridges": 44, "oxygens_on_one_Si": 8, "O_O_bonds": 0}, "structure_from_the_learned_potentials": {"cell_angstrom": [10.5, 10.5, 31.0], "elements": "O O Si O Si O Si O O O O Si O Si O O Si O O O O O O Si O O O O Si O O O Si Si Si O O Si O O Si O Si O O Si Si O O Si O Si Si O Si Si O O O O O O O O O O O Si O O Si Si Hf O O Hf O Hf Hf O O O O O O Hf O Hf O O O O O Hf Hf O Hf Hf O O Hf Hf O O Hf Hf Hf O O Hf O Hf O O O O O O Hf Hf O O O Hf O Hf O O O O O O O O O O O O Hf O O O Hf Hf O O O P U U U O U O O O O O P O O P O O P O O O O O O O O O", "tags": "111000110001001010101111110011110111101001001100010100001011100110110101222222112212222211212222122111211211212111222212121211211121111121121121111111111111111111111111111111", "positions_angstrom": [[6.884, 2.821, 10.778], [3.344, 5.917, 10.066], [0.396, 6.202, 11.068], [10.055, 2.446, 9.283], [4.059, 4.326, 6.333], [10.076, 6.903, 8.125], [3.094, 6.446, 11.595], [7.087, 0.697, 12.247], [9.13, 8.247, 6.246], [6.52, 6.773, 8.088], [8.006, 0.011, 6.178], [3.491, 9.421, 11.786], [5.602, 4.932, 6.267], [1.937, 6.441, 6.025], [1.032, 7.36, 10.08], [5.473, 0.71, 6.915], [5.905, 6.617, 11.416], [7.048, 4.171, 8.32], [7.108, 7.151, 12.355], [9.766, 10.467, 8.031], [9.014, 0.475, 10.515], [5.615, 7.774, 10.269], [3.34, 9.839, 10.197], [3.644, 0.874, 9.742], [4.702, 3.703, 9.824], [9.717, 6.822, 11.949], [3.003, 5.303, 5.487], [2.064, 6.485, 7.65], [8.689, 0.259, 12.072], [1.576, 4.5, 17.725], [1.896, 3.735, 9.63], [7.235, 9.052, 14.426], [3.913, 1.186, 6.759], [8.445, 7.762, 11.654], [6.316, 4.003, 9.813], [4.802, 1.83, 12.486], [1.678, 5.737, 12.001], [9.46, 9.825, 6.541], [6.55, 5.372, 10.613], [7.665, 1.368, 8.373], [1.809, 9.397, 6.282], [8.158, 7.89, 10.039], [6.841, 5.403, 7.264], [6.835, 9.361, 8.291], [8.799, 9.178, 12.297], [0.397, 3.474, 10.235], [6.793, 7.977, 9.147], [0.389, 10.054, 5.757], [3.007, 0.001, 6.05], [9.675, 7.887, 18.561], [3.948, 2.685, 6.041], [3.312, 4.452, 9.376], [1.074, 7.456, 8.486], [0.328, 6.162, 5.72], [9.141, 1.09, 9.047], [9.542, 6.713, 6.598], [2.725, 0.06, 12.673], [3.537, 4.511, 7.814], [8.964, 7.38, 17.239], [8.918, 3.156, 14.671], [10.274, 4.983, 10.205], [3.166, 1.264, 8.205], [1.465, 8.93, 7.845], [0.306, 3.05, 11.783], [2.804, 7.99, 11.914], [2.218, 7.992, 5.52], [9.651, 0.994, 13.111], [5.996, 1.593, 11.388], [8.254, 5.712, 6.485], [5.262, 0.975, 10.054], [6.946, 0.243, 7.421], [3.156, 1.626, 12.45], [9.87, 8.831, 25.076], [2.866, 2.333, 23.507], [8.115, 4.737, 25.502], [8.119, 0.923, 23.987], [9.865, 2.336, 23.504], [4.617, 0.923, 23.99], [2.96, 2.717, 21.437], [10.425, 9.34, 18.61], [2.867, 7.581, 23.49], [1.118, 9.975, 25.508], [6.859, 1.393, 19.464], [8.121, 9.98, 25.508], [9.869, 5.054, 23.688], [6.369, 8.832, 25.08], [6.367, 10.308, 23.698], [1.12, 6.169, 23.97], [9.81, 3.539, 19.427], [10.401, 6.674, 19.373], [4.615, 9.979, 25.513], [9.565, 0.846, 20.56], [9.873, 7.582, 23.488], [2.869, 3.587, 25.088], [6.368, 3.59, 25.084], [8.116, 2.294, 25.459], [1.339, 5.153, 19.567], [9.867, 3.588, 25.086], [9.87, 10.308, 23.692], [4.592, 3.531, 22.114], [6.367, 7.689, 21.192], [0.172, 2.582, 13.698], [4.62, 2.292, 25.464], [8.451, 8.179, 19.695], [3.812, 7.98, 19.071], [1.118, 0.922, 23.986], [7.928, 3.218, 18.784], [0.364, 8.934, 21.333], [1.118, 7.533, 25.446], [9.915, 7.24, 21.391], [1.119, 4.731, 25.504], [9.949, 2.717, 21.234], [4.576, 6.184, 12.247], [4.39, 0.962, 21.784], [6.368, 5.055, 23.682], [8.121, 7.539, 25.441], [6.364, 2.334, 23.503], [2.87, 5.052, 23.69], [1.014, 10.33, 20.225], [8.119, 6.172, 23.968], [2.04, 9.716, 15.793], [4.62, 4.736, 25.504], [8.008, 6.421, 21.824], [2.868, 8.83, 25.078], [8.023, 3.345, 21.278], [8.191, 10.362, 19.478], [1.114, 2.288, 25.461], [5.252, 6.097, 21.721], [5.853, 7.248, 19.236], [2.35, 2.521, 13.505], [6.37, 7.585, 23.489], [2.864, 1.8, 10.836], [1.233, 3.694, 21.125], [2.74, 9.773, 19.314], [0.857, 6.079, 21.799], [7.573, 3.317, 16.777], [4.622, 7.538, 25.441], [6.925, 9.745, 20.949], [6.246, 4.315, 21.66], [2.868, 10.306, 23.694], [7.751, 5.177, 18.678], [1.394, 1.208, 21.688], [4.619, 6.171, 23.969], [7.144, 6.714, 17.78], [3.644, 5.687, 15.411], [0.835, 2.01, 15.634], [3.078, 2.126, 16.707], [4.375, 3.649, 19.047], [5.726, 9.969, 14.368], [5.017, 0.201, 20.119], [2.386, 3.699, 15.909], [5.804, 3.829, 19.663], [1.46, 0.42, 16.941], [3.34, 4.353, 19.967], [3.866, 7.488, 17.154], [1.1, 4.459, 14.813], [5.924, 6.401, 16.272], [7.744, 9.812, 17.463], [7.609, 2.747, 15.345], [8.919, 1.356, 17.907], [9.867, 10.319, 16.138], [4.478, 6.87, 15.863], [6.372, 2.795, 14.562], [1.098, 1.308, 18.552], [8.612, 0.363, 16.745], [4.586, 8.721, 20.913], [2.498, 6.74, 19.574], [4.387, 0.461, 14.969], [4.985, 9.406, 12.429], [4.64, 8.015, 14.871], [4.381, 4.069, 17.636], [3.938, 2.164, 19.468], [7.731, 1.075, 15.657], [5.251, 9.838, 18.514]]}, "structure_after_r2SCAN": {"cell_angstrom": [10.5, 10.5, 31.0], "elements": "O O Si O Si O Si O O O O Si O Si O O Si O O O O O O Si O O O O Si O O O Si Si Si O O Si O O Si O Si O O Si Si O O Si O Si Si O Si Si O O O O O O O O O O O Si O O Si Si Hf O O Hf O Hf Hf O O O O O O Hf O Hf O O O O O Hf Hf O Hf Hf O O Hf Hf O O Hf Hf Hf O O Hf O Hf O O O O O O Hf Hf O O O Hf O Hf O O O O O O O O O O O O Hf O O O Hf Hf O O O P U U U O U O O O O O P O O P O O P O O O O O O O O O", "tags": "111000110001001010101111110011110111101001001100010100001011100110110101222222112212222211212222122111211211212111222212121211211121111121121121111111111111111111111111111111", "positions_angstrom": [[6.941, 2.862, 10.727], [3.284, 5.932, 10.026], [0.378, 6.231, 11.071], [10.055, 2.446, 9.283], [4.059, 4.326, 6.333], [10.076, 6.903, 8.125], [3.064, 6.442, 11.567], [7.121, 0.799, 12.196], [9.13, 8.247, 6.246], [6.52, 6.773, 8.088], [8.006, 0.011, 6.178], [3.672, 9.351, 11.748], [5.602, 4.932, 6.267], [1.937, 6.441, 6.025], [1.0, 7.388, 10.086], [5.473, 0.71, 6.915], [5.853, 6.584, 11.373], [7.048, 4.171, 8.32], [7.048, 7.138, 12.373], [9.766, 10.467, 8.031], [9.043, 0.381, 10.487], [5.595, 7.723, 10.221], [3.458, 9.793, 10.164], [3.67, 0.85, 9.731], [4.711, 3.754, 9.841], [9.705, 6.887, 11.972], [3.003, 5.303, 5.487], [2.064, 6.485, 7.65], [8.651, 0.273, 12.038], [1.888, 3.778, 17.634], [1.892, 3.724, 9.652], [7.594, 8.046, 14.843], [3.913, 1.186, 6.759], [8.404, 7.759, 11.662], [6.327, 4.028, 9.8], [4.861, 2.043, 12.442], [1.645, 5.765, 12.009], [9.46, 9.825, 6.541], [6.609, 5.384, 10.615], [7.665, 1.368, 8.373], [1.809, 9.397, 6.282], [8.146, 7.905, 10.065], [6.841, 5.403, 7.264], [6.835, 9.361, 8.291], [8.476, 9.192, 12.412], [0.39, 3.48, 10.245], [6.793, 7.977, 9.147], [0.389, 10.054, 5.757], [3.007, 0.001, 6.05], [9.906, 7.089, 18.426], [3.948, 2.685, 6.041], [3.3, 4.451, 9.373], [1.074, 7.456, 8.486], [0.328, 6.162, 5.72], [9.141, 1.09, 9.047], [9.542, 6.713, 6.598], [3.038, 0.024, 12.672], [3.537, 4.511, 7.814], [9.076, 6.529, 17.176], [9.016, 2.984, 14.694], [10.254, 4.995, 10.231], [3.166, 1.264, 8.205], [1.465, 8.93, 7.845], [0.287, 3.05, 11.788], [2.846, 7.99, 11.897], [2.218, 7.992, 5.52], [9.722, 0.867, 13.047], [6.028, 1.676, 11.375], [8.254, 5.712, 6.485], [5.278, 1.025, 10.058], [6.946, 0.243, 7.421], [3.288, 1.602, 12.406], [10.319, 8.068, 24.878], [3.315, 1.57, 23.309], [8.564, 3.974, 25.305], [8.568, 0.16, 23.79], [10.314, 1.573, 23.306], [5.066, 0.16, 23.793], [3.411, 1.955, 21.27], [10.646, 8.556, 18.389], [3.316, 6.818, 23.293], [1.567, 9.212, 25.31], [7.26, 0.662, 19.336], [8.57, 9.217, 25.311], [10.318, 4.291, 23.49], [6.818, 8.069, 24.882], [6.816, 9.545, 23.501], [1.569, 5.406, 23.773], [10.336, 2.909, 19.393], [10.77, 5.931, 19.181], [5.064, 9.216, 25.316], [10.001, 0.147, 20.304], [10.322, 6.819, 23.29], [3.318, 2.824, 24.891], [6.817, 2.827, 24.886], [8.565, 1.531, 25.262], [1.699, 4.406, 19.541], [10.316, 2.825, 24.888], [10.319, 9.545, 23.494], [5.036, 2.824, 21.914], [6.898, 6.919, 20.875], [0.222, 2.464, 13.67], [5.068, 1.529, 25.266], [8.815, 7.445, 19.665], [4.226, 7.207, 18.887], [1.567, 0.159, 23.788], [8.388, 2.496, 18.874], [0.752, 8.233, 21.074], [1.567, 6.77, 25.249], [10.332, 6.536, 21.21], [1.568, 3.968, 25.306], [10.46, 1.934, 21.127], [4.544, 6.084, 12.173], [4.825, 0.204, 21.614], [6.817, 4.292, 23.485], [8.57, 6.776, 25.244], [6.812, 1.571, 23.306], [3.319, 4.289, 23.492], [1.424, 9.595, 19.926], [8.568, 5.409, 23.771], [2.167, 9.401, 14.991], [5.069, 3.973, 25.307], [8.469, 5.668, 21.673], [3.317, 8.067, 24.881], [8.446, 2.486, 21.084], [8.623, 9.638, 19.286], [1.563, 1.526, 25.263], [5.737, 5.367, 21.462], [6.278, 6.471, 18.905], [2.386, 2.418, 13.451], [6.819, 6.822, 23.292], [2.864, 1.74, 10.824], [1.691, 2.964, 21.144], [3.208, 8.99, 19.211], [1.295, 5.37, 21.574], [7.874, 3.122, 16.887], [5.071, 6.775, 25.244], [7.336, 9.031, 20.758], [6.693, 3.593, 21.4], [3.317, 9.543, 23.497], [8.091, 4.442, 19.149], [1.802, 0.445, 21.45], [5.068, 5.408, 23.772], [7.423, 5.475, 17.573], [3.78, 5.059, 15.266], [0.984, 1.65, 15.51], [3.293, 1.439, 16.304], [4.692, 2.819, 18.842], [6.283, 8.969, 14.111], [5.45, -0.566, 19.94], [2.576, 3.214, 15.774], [6.109, 3.01, 19.454], [1.772, -0.157, 16.42], [3.67, 3.524, 19.775], [4.127, 6.921, 16.914], [1.168, 4.12, 14.911], [6.075, 5.573, 16.09], [8.118, 9.386, 17.287], [7.76, 2.511, 15.432], [9.317, 0.92, 17.771], [10.099, 9.932, 15.865], [4.718, 6.198, 15.672], [6.469, 2.653, 14.792], [1.484, 0.432, 18.187], [8.915, -0.005, 16.596], [5.088, 7.92, 20.698], [2.927, 5.954, 19.374], [5.14, -0.351, 14.856], [5.173, 9.137, 12.299], [4.922, 7.252, 14.603], [4.645, 3.264, 17.437], [4.277, 1.335, 19.255], [7.987, 0.838, 15.642], [5.7, 9.075, 18.348]]}, "run_times": ["melt and quench of 2 cells with the learned potential PET-MAD, 64 runs (174 atoms): 2,369 to 5,615 s each on 4 vCPUs (AMD EPYC, Intel Xeon).", "r²SCAN relaxation, 128 runs (174 atoms): 483 to 8,116 s each on 16 vCPUs (AMD EPYC, Intel Xeon).", "HSE06 single point, 4 runs (174 atoms): 619 to 844 s each on 16 vCPUs (AMD EPYC)."]}